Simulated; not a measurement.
{"formula": "CaAsO2I", "space_group": "P2_1/m", "property": "spin–orbit splittings at the band edges", "method": {"name": "r²SCAN with spin–orbit coupling", "program": "dft", "known_error": "In our tests on 11 semiconductors with no atom heavier than tellurium, r²SCAN's split-off energies were typically 5% under the measured ones (in Carrier and Wei, arXiv:cond-mat/0403409), while its gaps are usually too narrow, and its spin splittings have had only one test against measurement (Sakano et al., arXiv:1205.3005)."}, "notes": ["The bands, and so the gap, were made self-consistent with spin–orbit coupling, with no atom moved.", "The crystal has an inversion, which with time reversal keeps every level twofold, so no band's spins are split.", "Coordinates of k are in the reciprocal axes of the conventional cell.", "The remaining notes are on the crystal's structure and ground state.", "The gap in r²SCAN is typically 20 to 30% too narrow, by our tests.", "With spin–orbit coupling a gap in r²SCAN is usually too narrow, so it needn't be nearer the real one than the gap without."], "structure": {"cell": {"a": 7.123, "b": 4.112, "c": 7.24, "beta": 104.13}, "sites": [["Ca", "2e", 0.0766, 0.25, 0.3268], ["As", "2e", 0.5927, 0.25, 0.38], ["O", "2e", 0.4251, 0.25, 0.5401], ["O", "2e", 0.8341, 0.25, 0.5214], ["I", "2e", 0.2225, 0.25, 0.938]], "relaxed_in": "r²SCAN", "starting_structure": "a calculated one from the Alexandria database"}, "values": {"r²SCAN_gap_without_the_coupling_eV": 3.23, "r²SCAN_gap_with_the_coupling_eV": 2.93, "valence_top_at": "near k = (0, 0, 0.17)", "conduction_bottom_at": "near k = (0.2, 0.36, 0.09)", "valence_spin_splitting_meV": 0, "valence_spin_splitting_coefficient_α_eV_Å": 0, "conduction_spin_splitting_meV": 0, "conduction_spin_splitting_coefficient_α_eV_Å": 0}, "ground_state": {"method": "r²SCAN", "program": "dft", "energy_above_hull_meV_per_atom": 37, "magnetic_order": "none"}, "notes_on_the_results": {"notes": ["Without the coupling, neither edge is a threefold level that lies clear of the other bands, so no split-off energy is given."]}, "run_times": {"this_property": ["r²SCAN+SOC single point with band energies (10 atoms, 50 k-points, with a search for the band edges over many further k-points): 13 s on 16 vCPUs (Intel Xeon)."]}}